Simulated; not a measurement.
{"formula": "Bi2OS2", "space_group": "P4/nmm", "property": "surface energy and band edges", "of": {"face": "(1 0 1)", "termination": "BiS, with O at 0.37 Å beneath it as cut"}, "method": {"name": "r²SCAN+rVV10 on a slab, with HSE06 for the band edges that are marked so", "program": "dft", "known_error": "In our tests on ten faces, ionisation energies were on average 0.4 eV off in HSE06 and 0.8 in r²SCAN, and up to 1.1 and 1.7 too low (MgO), and seven faces' affinities 0.3 and 0.4 eV off on average, and up to 0.9 and 1.2; the surface energy is untested."}, "notes": ["The band edges are the crystal's own, and leave out the face's states in the gap.", "Layers, chains or molecules can stay where the learned potential left them, with forces under the limit, so the outer atoms' moves are unsure.", "The slab is bare and stoichiometric. A learned potential (PET-OMat) chose its cut and starting positions, from which r²SCAN+rVV10 relaxed it, with its middle held. A reconstruction may have been missed.", "The remaining notes are on the crystal's structure and ground state.", "The ground state's two gaps alone don't show whether spin–orbit coupling has inverted the bands.", "Without spin–orbit coupling, the gap in r²SCAN+rVV10 of a compound of Pb, Bi or Po can be far wider than the real one, as it is in PbTe and Bi₂Te₃.", "With spin–orbit coupling a gap in r²SCAN+rVV10 is usually too narrow, unless the bands are inverted, so it needn't be nearer the real one than the gap without."], "caution": "Some of these results are doubtful; see the notes after them.", "values": {"surface_energy_J_per_m2": 0.76, "ionisation_energy_eV": 5.18, "electron_affinity_eV": 4.1, "ionisation_energy_hse06_eV": 5.29, "electron_affinity_hse06_eV": 4.01, "gap_at_face_eV": 0.59, "empty_surface_states_below_conduction_bottom_eV": 0.49, "tensile_surface_stress_averaged_over_directions_N_per_m": 0.8, "outer_atoms_move_out_from_slab_middle_A": {"Bi": -0.3, "S": -0.1}}, "structure": {"origin_choice": 2, "cell": {"a": 3.948, "c": 13.913}, "sites": [["Bi", "2c", 0.25, 0.25, 0.0898], ["Bi", "2c", 0.25, 0.25, 0.6331], ["O", "2a", 0.75, 0.25, 0], ["S", "2c", 0.25, 0.25, 0.3924], ["S", "2c", 0.25, 0.25, 0.8129]], "relaxed_in": "r²SCAN+rVV10", "starting_structure": "a calculated one from the Materials Project", "slab": {"atoms": 50, "thickness_A": 19.0, "surface_cell": {"a": 3.95, "b": 14.46, "gamma": 90.0}}}, "ground_state": {"method": "r²SCAN+rVV10", "program": "dft", "energy_above_hull_meV_per_atom": 0, "magnetic_order": "none"}, "notes_on_the_results": {"notes": ["The surface energy isn't converged with thickness: a thinner slab gives 0.65 J/m².", "The cut breaks 7.0 Bi–S (2.81 Å) and 3.5 Bi–O (2.34 Å) bonds per nm², besides 7.0 Bi–S (3.10 Å) contacts, for the two new faces together.", "The values leave out spin–orbit coupling, which takes the crystal's gap from 1.08 to 0.49 eV, and can move both band edges. If it inverts the bands, the real face may have states that cross the gap."]}, "run_times": {"this_property": ["The learned potential PET-OMat, first guess at the structure, which DFT may not use (10 atoms): 10 s on 4 vCPUs (Intel Xeon).", "The learned potential PET-OMat, screening and relaxations of candidate slabs, 3 runs (at most 128 atoms): from 21 s (1 face) to 3.0 min (14 faces) on 16 vCPUs (Intel Xeon), summing to 4.2 min.", "r²SCAN+rVV10 relaxation in a fixed cell (10 atoms, 25 k-points, cell with vacuum, 6 steps): 2.5 min on 4 vCPUs (Intel Xeon).", "r²SCAN+rVV10 relaxation in a fixed cell, 5 runs (cell with vacuum): from 11 s (20 atoms, 25 k-points, 2 steps) to 7.3 min (30 atoms, 10 k-points, 12 steps) on 16 vCPUs, summing to 18 min.", "r²SCAN+rVV10 single point, 7 runs: from 17 s (10 atoms, 216 k-points) to 45 s (10 atoms, 84 k-points) on 4 vCPUs, summing to 3.2 min.", "r²SCAN+rVV10 single point, 6 runs (cell with vacuum): from 27 s (30 atoms, 10 k-points) to 2.1 min (50 atoms, 16 k-points) on 16 vCPUs, summing to 7.4 min.", "r²SCAN+rVV10 single point with band energies, 3 runs (cell with vacuum): from 24 s (20 atoms, 36 k-points, bands at 23 k-points) to 3.4 min (50 atoms, 24 k-points, bands at 21 k-points) on 16 vCPUs (AMD EPYC), summing to 5.2 min.", "r²SCAN+rVV10 single point with band energies, 2 runs (10 atoms, bands at 1 k-point): 27 s (98 k-points) and 31 s (36 k-points) on 4 vCPUs (Intel Xeon).", "HSE06 single point with band energies (10 atoms, 98 k-points, bands at 2 k-points): 62 s on 16 vCPUs (Intel Xeon).", "HSE06 single point, 3 runs (cell with vacuum): from 31 s (10 atoms, 16 k-points) to 9.7 min (30 atoms, 10 k-points) on 16 vCPUs (AMD EPYC), summing to 15 min.", "Together these used 14 vCPU-hours.", "These runs were for 3 cuts of its faces together."]}}